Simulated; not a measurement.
{"formula": "Cu4AgZn2", "space_group": "Immm", "property": "optical response and colour of a metal", "method": {"name": "r²SCAN", "program": "dft", "known_error": "In our tests on 21 metals, its reflectance near 633 nm missed the measured one by 4 percentage points in the median, but by 19 to 28 in copper, TiN and AuAl₂, and in an earlier test by 38 in VN."}, "notes": ["The spectrum is that of independent particles, without local fields or spin–orbit coupling. The free electrons' damping isn't calculated, but taken as 0.1 eV. The transitions between bands are smeared by 0.1 eV, and their lifetimes, which would smooth peaks and dips, are left out.", "A reflectance is a flat surface's at normal incidence, and the colour is that of its mirror reflection in daylight. They and ε are means over polarisations. The film is free-standing and has that mean ε, and the sunlight is AM1.5G. The sphere is far smaller than the wavelength, and a value for a range is a mean over photon energy.", "r²SCAN puts the filled d bands of Cu too high, so any transitions from them begin too low, in a true metal by some tenths of an eV.", "The lowest plasmon is taken as the first energy at which ε₁ rises through zero with an ε₂ under 2, or under 5 if that zero is sharp. The strongest peak of energy loss can lie far higher. Over 8 eV ε₁ often grazes zero, so the plasmon can be many eV wide, and another zero could have counted. Its energy hasn't been tested against measurement."], "structure": {"cell": {"a": 2.611, "b": 4.023, "c": 17.588}, "sites": [["Cu", "4i", 0, 0, 0.1474], ["Cu", "4j", 0.5, 0, 0.2717], ["Ag", "2a", 0, 0, 0], ["Zn", "4i", 0, 0, 0.4047]], "relaxed_in": "r²SCAN", "starting_structure": "a calculated one from the Alexandria database"}, "values": {"unscreened_plasma_energy_of_free_electrons_eV": 7.67, "least_unscreened_plasma_energy_over_polarisations_eV": 6.39, "polarisation_of_plasmon_and_onset": "along b", "lowest_plasmon_eV": 10.78, "interband_onset_eV": null, "reflectance_percent": {"450 nm": 55, "550 nm": 69, "633 nm": 78, "650 nm": 80}, "permittivity_at_633_nm": {"ε1": -14, "ε2": 9.3}, "interband_ε2": {"0.5 eV": 79, "0.75 eV": 51, "1 eV": 27, "1.25 eV": 15, "1.5 eV": 9.3, "2 eV": 8.5, "3 eV": 9.2, "5 eV": 5.1}, "plasmonic_quality_−ε1/ε2_at_633_nm": 1.5, "colour_CIELAB": {"L*": 87, "a*": 3, "b*": 12, "C*": 12}, "sunlight_absorbed_by_an_opaque_piece_percent": 21, "daylight_through_a_10_nm_film_percent": 38, "width_of_hyperbolic_range_eV": 0.0, "absorption_of_a_small_sphere_in_water_um2_per_um3": {"400 to 700 nm": 23, "700 to 1350 nm": 1.8}, "mean_interband_ε2_from_800_to_2500_nm": 33}, "ground_state": {"method": "r²SCAN", "program": "dft", "energy_above_hull_meV_per_atom": 76, "magnetic_order": "none"}, "notes_on_the_results": {"notes": ["The free electrons' plasma energy is 7.67 eV (8.0 along a, 8.5 along b and 6.4 along c). The plasmon is given for light polarised along b, where the crystal conducts best. With the transitions between bands, the lowest plasmon lies at 10.78 eV, where that polarisation's ε₁ rises through zero and ε₂, with the free electrons' part, is 1.7.", "For light polarised along b, the ε₂ of the transitions between bands is already over 1 at 0.3 eV, the lowest energy that is looked at, so no onset is given. A clear window, in which it stays under 1 just above the plasmon, is looked for only where the plasmon lies under 5 eV.", "At 633 nm, by axis, ε is −12 + 6.3i along a, −14 + 5.4i along b and −15 + 16i along c. Depending on the polarisation, it reflects 79% along a, 84% along b and 72% along c, a contrast of 12 points.", "The absorption of a small sphere of it in water has no strong, clear peak between 0.5 and 5 eV, but rises to 100 μm² per μm³ by 5 eV. The sphere's plasmon needs ε₁ near −3.5 and a small ε₂."]}, "run_times": {"this_property": ["r²SCAN single point with independent-particle optics (7 atoms, 720 k-points, 180-point k-mesh for the optics, 92 bands, k·p interpolation between the k-points): 77 s on 4 vCPUs (AMD EPYC)."]}}